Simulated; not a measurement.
{"conductor": "Ta (bcc)", "boundary": "Σ3 (110) twist boundary", "disorientation_deg": 60.0, "series": ["The resistance of grain boundaries in Ta (bcc): twist on (110)", "The resistance of the Σ3 (110) twist boundary in cubic conductors"], "method": "Landauer transmission at zero bias between two semi-infinite perfect crystals, from plane-wave PAW DFT in our DFT code, in r²SCAN, PBEsol, LAK (the meta-GGA of Lebeda, Aschebrock and Kümmel) and PBEsol+SOC (with spin–orbit coupling), all on one structure. The junction's potential comes from a slab of 60 atoms, with about 15 Å or more of each crystal, k-points that span 38 Å or more, a Gaussian smearing of 0.1 eV and no search for lower electronic states. Each crystal's potential comes from a bulk run of its own. The plane waves fade out smoothly around 330 eV in r²SCAN, 300 eV in PBEsol, 570 eV in LAK and 300 eV in PBEsol+SOC. The conductance per area, G, is averaged over the electrons' energies at 300 K, with the atoms at rest, and is summed over 873 inequivalent k-points in r²SCAN, which the program refined. With G₁ and G₂ the perfect crystals' ballistic conductances, the specific resistance is 1/G − (1/G₁ + 1/G₂)/2, a formula that takes the arriving electrons' directions to be randomised. 1 fΩ m² is 10⁻¹⁵ Ω m². In r²SCAN, PBEsol, LAK and PBEsol+SOC we left out the program's second self-consistent run, at 300 K and on refined k-points.", "structure_found_by": "The clean boundary is flat, ordered and at 0 K. 1,685 trials on interatomic potentials, ranked by the learned potential PET-MAD, proposed its forms. r²SCAN relaxed the best in a periodic bicrystal, whose boundaries are about 13 Å apart, and this is the lowest that ended soundly, or the simplest that ties with it. It was then set between two perfect crystals at r²SCAN's lattice, which were held at the offset of that bicrystal's grains, and r²SCAN relaxed the 19 Å between them again, in a slab with about 7 Å or more of each.", "tests": "On 15 ordered grain boundaries in 11 conductors, 25 Å of each crystal in the slab changed the resistance by at most 0.5%. Relaxing a region about 10 Å thicker around each of those boundaries changed its resistance by at most 2%. As a second code, SIESTA with TBtrans repeated 200 of our smaller ordered boundaries in PBEsol, on the same structures and by the same formula. Of those, 95 had a guest, and 183 were drawn at random. It gave no result on 2 more. Our DFT code's whole resistance differed from SIESTA's by a median 1.3%, and by at most 20%.", "lab_check": "This method missed its lab check. As a share of what measured polycrystals show for each boundary crossed, which is itself uncertain by up to twofold, the median resistance of clean coincidence boundaries was about 90% in Al, 20% in Cu and 20% in Ni. Against less certain measurements it was about 50% in Au and 80% in Mo. Aluminium's coherent twin resisted 9 times as much as in its one measurement, in each of two programs. Earlier studies by this method missed too, as real boundaries in bulk metals resisted more than the calculated ones.", "results": {"r²SCAN": {"specific_resistance_fOhm_m2": 0.514, "conductance_per_fOhm_m2": 0.9107, "perfect_crystal's_ballistic_conductance_per_fOhm_m2": 1.71, "percent_of_channels_reflected": 46.8, "percent_that_must_reflect_for_want_of_a_channel_at_the_same_wavevector_of_this_cell": 11.0, "program's_estimate_of_the_k_sum's_error_in_the_conductance_percent": 0.8}, "PBEsol": {"specific_resistance_fOhm_m2": 0.497, "conductance_per_fOhm_m2": 0.9383, "perfect_crystal's_ballistic_conductance_per_fOhm_m2": 1.76, "percent_of_channels_reflected": 46.6, "percent_that_must_reflect_for_want_of_a_channel_at_the_same_wavevector_of_this_cell": 10.0, "program's_estimate_of_the_k_sum's_error_in_the_conductance_percent": 0.8}, "LAK": {"specific_resistance_fOhm_m2": 0.537, "conductance_per_fOhm_m2": 0.8683, "perfect_crystal's_ballistic_conductance_per_fOhm_m2": 1.63, "percent_of_channels_reflected": 46.6, "percent_that_must_reflect_for_want_of_a_channel_at_the_same_wavevector_of_this_cell": 11.0, "program's_estimate_of_the_k_sum's_error_in_the_conductance_percent": 0.7}, "PBEsol+SOC": {"specific_resistance_fOhm_m2": 0.502, "conductance_per_fOhm_m2": 0.931, "perfect_crystal's_ballistic_conductance_per_fOhm_m2": 1.75, "percent_of_channels_reflected": 46.7, "percent_that_must_reflect_for_want_of_a_channel_at_the_same_wavevector_of_this_cell": 11.0, "program's_estimate_of_the_k_sum's_error_in_the_conductance_percent": 0.9}}, "range_across_methods_as_percent_of_their_mean": 7.9, "resistivity_that_one_such_boundary_across_a_line_every_10_nm_would_add_uOhm_cm": {"r²SCAN": 5.14, "PBEsol": 4.97, "LAK": 5.37, "PBEsol+SOC": 5.02}, "copper_calculated_likewise": {"boundary": "Σ5 (210)[001] symmetric tilt boundary", "specific_resistance_fOhm_m2": {"r²SCAN": 0.142, "PBEsol": 0.14, "LAK": 0.146}, "this_boundary's_over_that": {"r²SCAN": 3.6, "PBEsol": 3.5, "LAK": 3.7}}, "the_boundary": {"about": "In r²SCAN, for the clean boundary in the periodic bicrystal. A bond joins atoms within 3.99 Å. An atom is disturbed if its neighbours lie, as a root mean square, over a tenth of the shortest bond from their places in either grain.", "lattice_constants_A": [3.305, 3.305, 3.305], "energy_J_m2": 0.273, "excess_volume_A3_per_A2": 0.03, "repeat's_area_A2": 23.2, "the_boundary's_plane_is": "no mirror or glide plane", "disturbed_atoms_per_nm2": 17.3, "net_bonds_missing_per_nm2": 0.0, "shortest_distances_A": {"bicrystal": {"Ta–Ta": 2.81}, "bulk": {"Ta–Ta": 2.86}}}, "its_electrons": {"method": "r²SCAN", "percent_reflected_at_0.15_eV_below_the_Fermi_level_at_it_and_0.15_eV_above": [45, 47, 50], "least_and_most_Bader_charge_e": {"between_the_crystals": {"Ta": [-0.06, 0.03]}, "in_the_lower_crystal": {"Ta": -0.01}}}, "structure": {"repeat_in_the_plane_A": [[8.0951, 0.0, 0.0], [0.0, 2.8621, 0.0]], "lower_crystal": {"fills_the_heights_below_A": 3.52, "vectors_A": [[0.0, -2.8621, 0.0], [2.6984, 0.954, 0.0], [-1.3492, 0.954, 2.3369]], "atoms_A": [["Ta", 2.024, 0.0, 4.688]]}, "atoms_between_A": [["Ta", 2.024, 0.0, 4.692], ["Ta", 4.724, 0.953, 4.691], ["Ta", 7.419, 1.909, 4.691], ["Ta", 6.071, 0.0, 7.019], ["Ta", 3.373, 1.916, 7.035], ["Ta", 0.675, 0.946, 7.035], ["Ta", 4.718, 0.952, 9.357], ["Ta", 7.425, 1.91, 9.357], ["Ta", 2.024, 0.0, 9.364], ["Ta", 6.071, 0.0, 11.628], ["Ta", 3.368, 2.03, 11.732], ["Ta", 0.68, 0.832, 11.732], ["Ta", 7.415, 2.263, 14.034], ["Ta", 4.727, 0.599, 14.034], ["Ta", 2.024, 1.431, 14.137], ["Ta", 6.071, 1.431, 16.401], ["Ta", 0.671, 0.479, 16.408], ["Ta", 3.377, 2.383, 16.408], ["Ta", 2.024, 1.431, 18.746], ["Ta", 4.722, 0.485, 18.731], ["Ta", 7.421, 2.377, 18.731], ["Ta", 0.676, 0.478, 21.074], ["Ta", 3.371, 2.384, 21.074], ["Ta", 6.071, 1.431, 21.074]], "upper_crystal": {"fills_the_heights_above_A": 22.245, "vectors_A": [[2.6984, -0.954, 0.0], [0.0, 2.8621, 0.0], [-1.3492, -0.954, 2.3369]], "atoms_A": [["Ta", 2.024, 1.431, 18.74]]}}, "run_times": ["r²SCAN relaxation between two leads, in our DFT code (42 atoms): 100 s on 16 vCPUs (Intel Xeon 6975P-C).", "r²SCAN transmission in our DFT code (60 atoms): 1,780 s on 16 vCPUs (Intel Xeon 6975P-C).", "PBEsol transmission in our DFT code (60 atoms): 1,316 s on 16 vCPUs (Intel Xeon 6975P-C).", "LAK transmission in our DFT code (60 atoms): 2,167 s on 16 vCPUs (Intel Xeon 6975P-C).", "PBEsol+SOC transmission in our DFT code (60 atoms): 286 s on one H100."]}